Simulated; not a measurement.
{"series": "The cleavage of fluorite-type crystals on (3 1 1)", "what_changes": "the crystal", "about": "These values are gathered from the members' own records, and the series may have further members that aren't given here. A pair of members is compared in the methods that have both. The methods disagree on it if two put it in opposite orders, each by more than any stated margin, and it's otherwise too close to tell if one is within that margin. Signs are counted likewise. A percentage is null where the mean size is within the margin. Agreement between methods doesn't show that they're right.", "quantities": [{"quantity": "the lowest relaxed work of separation, in J/m²", "methods_and_checks": [{"for": ["CaF2", "CeO2"], "about": "The work of separation is the energy to part the crystal at a cut, per unit area, and so is the sum of the two new faces' energies. The rigid one moves the two sides apart with no atom relaxed, and the traction is its slope with the opening. r²SCAN relaxed a member in VASP 6.6.1 (a patched build), and any other functional is a single point on its structures, strained to its own lattice but for HSE06 and r²SCAN+rVV10. On the cases calculated so far, the main method missed its check against published measurements, most of them taken from abstracts or at second hand: Griffith's toughness was off by 31% (0.18 MPa√m) at the median of 37 measured planes of brittle crystals, and too low in 25, and the order was right in 92% of the pairs whose measurements differ by over 30%. The plane of lowest toughness was one that is seen to cleave most readily in 36 of 47 crystals."}, {"for": ["CoSi2"], "about": "The work of separation is the energy to part the crystal at a cut, per unit area, and so is the sum of the two new faces' energies. The rigid one moves the two sides apart with no atom relaxed, and the traction is its slope with the opening. r²SCAN relaxed a member in VASP 6.6.1 (a patched build), and any other functional is a single point on its structures, strained to its own lattice but for HSE06 and r²SCAN+rVV10. The main method missed its check against published measurements, most of them taken from abstracts or at second hand: Griffith's toughness was off by 64% (1.3 MPa√m) at the median of 12 measured planes of metallic crystals, and too low in 9, as plastic flow adds to the real one, and the order was right in 60% of the pairs whose measurements differ by over 30%. The plane of lowest toughness was one that is seen to cleave most readily in 36 of 47 crystals."}], "members": [{"member": "CaF2", "r2SCAN": 1.679, "PBEsol": 1.44, "r2SCAN+rVV10": 1.952, "HSE06": 1.377}, {"member": "CoSi2", "note": "From either of two starts, a single point for r²SCAN's value kept under half the moments of the state that it repeats, so it may be another magnetic state's. From either of two starts, a single point for PBEsol's value kept under half the moments of the state that it repeats, so it may be another magnetic state's. From either of two starts, a single point for RPBE's value kept under half the moments of the state that it repeats, so it may be another magnetic state's. From either of two starts, a single point for r²SCAN+rVV10's value kept under half the moments of the state that it repeats, so it may be another magnetic state's. r²SCAN gave the host's atoms at the faces moments of up to 0.9 μB, though the crystal isn't a magnet. It tends to overstate metals' magnetism.", "r2SCAN": 4.38, "PBEsol": 4.32, "RPBE": 3.54, "r2SCAN+rVV10": 4.83}, {"member": "CeO2", "r2SCAN": 2.74, "PBEsol": 2.64, "r2SCAN+rVV10": 3.24, "HSE06": 2.52}], "agreement": {"margin": 0.03, "all methods": {"on_each_member's_sign": {"agree": 3, "disagree": 0}, "on_each_pair's_order": {"agree": 3, "disagree": 0}}, "PBEsol against r2SCAN": {"on_each_member's_sign": {"agree": 3, "disagree": 0}, "on_each_pair's_order": {"agree": 3, "disagree": 0}, "mean_difference": -0.133, "mean_absolute_difference_as_percent_of_the_mean_size": 4.5, "mean_absolute_difference_in_changes_between_members_as_percent_of_their_mean_size": 6.6}, "r2SCAN+rVV10 against r2SCAN": {"on_each_member's_sign": {"agree": 3, "disagree": 0}, "on_each_pair's_order": {"agree": 3, "disagree": 0}, "mean_difference": 0.408, "mean_absolute_difference_as_percent_of_the_mean_size": 13.9, "mean_absolute_difference_in_changes_between_members_as_percent_of_their_mean_size": 8.4}, "HSE06 against r2SCAN": {"on_each_member's_sign": {"agree": 2, "disagree": 0}, "on_each_pair's_order": {"agree": 1, "disagree": 0}, "mean_difference": -0.261, "mean_absolute_difference_as_percent_of_the_mean_size": 11.8, "mean_absolute_difference_in_changes_between_members_as_percent_of_their_mean_size": 7.7}}}, {"quantity": "the rigid work of separation, in J/m²", "methods_and_checks": [{"for": ["CaF2", "CeO2"], "about": "The work of separation is the energy to part the crystal at a cut, per unit area, and so is the sum of the two new faces' energies. The rigid one moves the two sides apart with no atom relaxed, and the traction is its slope with the opening. r²SCAN relaxed a member in VASP 6.6.1 (a patched build), and any other functional is a single point on its structures, strained to its own lattice but for HSE06 and r²SCAN+rVV10. On the cases calculated so far, the main method missed its check against published measurements, most of them taken from abstracts or at second hand: Griffith's toughness was off by 31% (0.18 MPa√m) at the median of 37 measured planes of brittle crystals, and too low in 25, and the order was right in 92% of the pairs whose measurements differ by over 30%. The plane of lowest toughness was one that is seen to cleave most readily in 36 of 47 crystals."}, {"for": ["CoSi2"], "about": "The work of separation is the energy to part the crystal at a cut, per unit area, and so is the sum of the two new faces' energies. The rigid one moves the two sides apart with no atom relaxed, and the traction is its slope with the opening. r²SCAN relaxed a member in VASP 6.6.1 (a patched build), and any other functional is a single point on its structures, strained to its own lattice but for HSE06 and r²SCAN+rVV10. The main method missed its check against published measurements, most of them taken from abstracts or at second hand: Griffith's toughness was off by 64% (1.3 MPa√m) at the median of 12 measured planes of metallic crystals, and too low in 9, as plastic flow adds to the real one, and the order was right in 60% of the pairs whose measurements differ by over 30%. The plane of lowest toughness was one that is seen to cleave most readily in 36 of 47 crystals."}], "members": [{"member": "CaF2", "r2SCAN": 2.15, "PBEsol": 1.912, "r2SCAN+rVV10": 2.42}, {"member": "CoSi2", "note": "From either of two starts, a single point for r²SCAN's value kept under half the moments of the state that it repeats, so it may be another magnetic state's. From either of two starts, a single point for PBEsol's value kept under half the moments of the state that it repeats, so it may be another magnetic state's. From either of two starts, a single point for RPBE's value kept under half the moments of the state that it repeats, so it may be another magnetic state's. From either of two starts, a single point for r²SCAN+rVV10's value kept under half the moments of the state that it repeats, so it may be another magnetic state's. r²SCAN gave the host's atoms at the faces moments of up to 0.9 μB, though the crystal isn't a magnet. It tends to overstate metals' magnetism.", "r2SCAN": 4.85, "PBEsol": 4.94, "RPBE": 3.9, "r2SCAN+rVV10": 5.36}, {"member": "CeO2", "r2SCAN": 3.82, "PBEsol": 3.62, "r2SCAN+rVV10": 4.31}], "agreement": {"margin": 0.03, "all methods": {"on_each_member's_sign": {"agree": 3, "disagree": 0}, "on_each_pair's_order": {"agree": 3, "disagree": 0}}, "PBEsol against r2SCAN": {"on_each_member's_sign": {"agree": 3, "disagree": 0}, "on_each_pair's_order": {"agree": 3, "disagree": 0}, "mean_difference": -0.116, "mean_absolute_difference_as_percent_of_the_mean_size": 4.9, "mean_absolute_difference_in_changes_between_members_as_percent_of_their_mean_size": 12.1}, "r2SCAN+rVV10 against r2SCAN": {"on_each_member's_sign": {"agree": 3, "disagree": 0}, "on_each_pair's_order": {"agree": 3, "disagree": 0}, "mean_difference": 0.423, "mean_absolute_difference_as_percent_of_the_mean_size": 11.7, "mean_absolute_difference_in_changes_between_members_as_percent_of_their_mean_size": 8.9}}}, {"quantity": "the peak of the rigid traction, in GPa", "methods_and_checks": [{"for": ["CaF2", "CeO2"], "about": "The work of separation is the energy to part the crystal at a cut, per unit area, and so is the sum of the two new faces' energies. The rigid one moves the two sides apart with no atom relaxed, and the traction is its slope with the opening. r²SCAN relaxed a member in VASP 6.6.1 (a patched build), and any other functional is a single point on its structures, strained to its own lattice but for HSE06 and r²SCAN+rVV10. On the cases calculated so far, the main method missed its check against published measurements, most of them taken from abstracts or at second hand: Griffith's toughness was off by 31% (0.18 MPa√m) at the median of 37 measured planes of brittle crystals, and too low in 25, and the order was right in 92% of the pairs whose measurements differ by over 30%. The plane of lowest toughness was one that is seen to cleave most readily in 36 of 47 crystals."}, {"for": ["CoSi2"], "about": "The work of separation is the energy to part the crystal at a cut, per unit area, and so is the sum of the two new faces' energies. The rigid one moves the two sides apart with no atom relaxed, and the traction is its slope with the opening. r²SCAN relaxed a member in VASP 6.6.1 (a patched build), and any other functional is a single point on its structures, strained to its own lattice but for HSE06 and r²SCAN+rVV10. The main method missed its check against published measurements, most of them taken from abstracts or at second hand: Griffith's toughness was off by 64% (1.3 MPa√m) at the median of 12 measured planes of metallic crystals, and too low in 9, as plastic flow adds to the real one, and the order was right in 60% of the pairs whose measurements differ by over 30%. The plane of lowest toughness was one that is seen to cleave most readily in 36 of 47 crystals."}], "members": [{"member": "CaF2", "r2SCAN": 14.8, "PBEsol": 13.6, "r2SCAN+rVV10": 15.8}, {"member": "CoSi2", "note": "From either of two starts, a single point for r²SCAN's value kept under half the moments of the state that it repeats, so it may be another magnetic state's. From either of two starts, a single point for PBEsol's value kept under half the moments of the state that it repeats, so it may be another magnetic state's. From either of two starts, a single point for RPBE's value kept under half the moments of the state that it repeats, so it may be another magnetic state's. From either of two starts, a single point for r²SCAN+rVV10's value kept under half the moments of the state that it repeats, so it may be another magnetic state's. r²SCAN gave the host's atoms at the faces moments of up to 0.9 μB, though the crystal isn't a magnet. It tends to overstate metals' magnetism.", "r2SCAN": 31.4, "PBEsol": 30.6, "RPBE": 26.2, "r2SCAN+rVV10": 32.3}, {"member": "CeO2", "r2SCAN": 26.8, "PBEsol": 26.5, "r2SCAN+rVV10": 28.3}], "agreement": {"margin": 0.3, "all methods": {"on_each_member's_sign": {"agree": 3, "disagree": 0}, "on_each_pair's_order": {"agree": 3, "disagree": 0}}, "PBEsol against r2SCAN": {"on_each_member's_sign": {"agree": 3, "disagree": 0}, "on_each_pair's_order": {"agree": 3, "disagree": 0}, "mean_difference": -0.767, "mean_absolute_difference_as_percent_of_the_mean_size": 3.2, "mean_absolute_difference_in_changes_between_members_as_percent_of_their_mean_size": 5.4}, "r2SCAN+rVV10 against r2SCAN": {"on_each_member's_sign": {"agree": 3, "disagree": 0}, "on_each_pair's_order": {"agree": 3, "disagree": 0}, "mean_difference": 1.13, "mean_absolute_difference_as_percent_of_the_mean_size": 4.7, "mean_absolute_difference_in_changes_between_members_as_percent_of_their_mean_size": 3.6}}}, {"quantity": "Griffith's toughness at its least, in MPa√m", "methods_and_checks": [{"for": ["CaF2", "CeO2"], "about": "The work of separation is the energy to part the crystal at a cut, per unit area, and so is the sum of the two new faces' energies. The rigid one moves the two sides apart with no atom relaxed, and the traction is its slope with the opening. r²SCAN relaxed a member in VASP 6.6.1 (a patched build), and any other functional is a single point on its structures, strained to its own lattice but for HSE06 and r²SCAN+rVV10. On the cases calculated so far, the main method missed its check against published measurements, most of them taken from abstracts or at second hand: Griffith's toughness was off by 31% (0.18 MPa√m) at the median of 37 measured planes of brittle crystals, and too low in 25, and the order was right in 92% of the pairs whose measurements differ by over 30%. The plane of lowest toughness was one that is seen to cleave most readily in 36 of 47 crystals."}, {"for": ["CoSi2"], "about": "The work of separation is the energy to part the crystal at a cut, per unit area, and so is the sum of the two new faces' energies. The rigid one moves the two sides apart with no atom relaxed, and the traction is its slope with the opening. r²SCAN relaxed a member in VASP 6.6.1 (a patched build), and any other functional is a single point on its structures, strained to its own lattice but for HSE06 and r²SCAN+rVV10. The main method missed its check against published measurements, most of them taken from abstracts or at second hand: Griffith's toughness was off by 64% (1.3 MPa√m) at the median of 12 measured planes of metallic crystals, and too low in 9, as plastic flow adds to the real one, and the order was right in 60% of the pairs whose measurements differ by over 30%. The plane of lowest toughness was one that is seen to cleave most readily in 36 of 47 crystals."}], "members": [{"member": "CaF2", "r2SCAN": 0.454}, {"member": "CoSi2", "note": "From either of two starts, a single point for r²SCAN's value kept under half the moments of the state that it repeats, so it may be another magnetic state's. From either of two starts, a single point for PBEsol's value kept under half the moments of the state that it repeats, so it may be another magnetic state's. From either of two starts, a single point for RPBE's value kept under half the moments of the state that it repeats, so it may be another magnetic state's. From either of two starts, a single point for r²SCAN+rVV10's value kept under half the moments of the state that it repeats, so it may be another magnetic state's. r²SCAN gave the host's atoms at the faces moments of up to 0.9 μB, though the crystal isn't a magnet. It tends to overstate metals' magnetism.", "r2SCAN": 0.99}, {"member": "CeO2", "r2SCAN": 0.78}]}]}